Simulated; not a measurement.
{"step": "CCHCHCCHO* + O* → CCHCHCCO* + OH*", "face": "Rh(211)", "about": "Part of a network of reactions for the thermal atomic layer deposition of Rh on itself. The slab was cut from the crystal at rev-vdW-DF2's lattice (a = 3.811 Å), and is 8.4 Å thick, with its lowest 50% of atoms held. It has (111) terraces three atoms wide, between (100) steps. In rev-vdW-DF2's tests of this slab with Cl, CO and an adatom, a finer k-mesh than the energies' moved an energy of adsorption by up to 0.02 eV (1.3%), a wider cell (where the site was the same) by 0.006 eV (0.4%), and more held layers by 0.03 eV (1.7%), where the percentages are of those energies' mean size. The clean slab has no moment in rev-vdW-DF2, but r²SCAN+rVV10 has a magnetic state that is 2 meV an atom lower, which isn't used.", "method": "Plane-wave PAW DFT in our DFT code. rev-vdW-DF2 made the structures and vibrations, from starts that learned potentials proposed, and r²SCAN+rVV10, optB88-vdW and RPBE are single points on those structures. optB88-vdW is close kin to rev-vdW-DF2, so their agreement shows little, and RPBE has no dispersion, so it binds large fragments too weakly. A star marks what is adsorbed. Each fragment is alone in its cell on a clean face, where a film that grows is crowded and rough. Energies are electronic, with no zero-point energy unless they say so. The slab is Rh72, with its lowest 36 atoms held, in a cell of 1.07 nm² by 25 Å, with a dipole correction. Its k-mesh is 2×2 shifted for structures and 3×3 for energies, which are extrapolated from a Gaussian smearing of 0.2 eV. Each energy had a search for lower electronic states. rev-vdW-DF2's also tested for a magnet, and the other methods have spin only where it found one. Wavenumbers are with the slab held still, so by the reduced mass the stretch of a bond to one of its atoms is too low, by up to about half where that atom is much the lighter. Reactants and products are each at their lowest found, and apart, from runs that aren't among those timed here. Atoms count as bonded within 1.22 times the sum of their covalent radii plus 0.1 Å, and hollows of different stacking aren't told apart.", "search": "The learned potential PET-MAD began 18 scans and 40 guesses with the bonds half made, and refined the lowest, which it also tried at 24 other places. Another learned potential climbed from 32 copies of the lowest tops. DFT tried 2 of the lowest paths, and a lower one may exist. Moves between sites and conformers are taken to be faster than the step. One calculator jumped between all these structures, which is the likely cause of any warning on its trajectory's energy.", "known_errors": ["Against 15 barriers of small molecules on Ru, Rh, Ir and NiAl, derived from measurements (three are those of functionals that match molecular beams, one of them RPBE), the mean absolute error was 0.41 eV (46% of the mean size) in rev-vdW-DF2, 0.50 (55%) in r²SCAN+rVV10, 0.35 (39%) in optB88-vdW and 0.16 (18%) in RPBE. On average rev-vdW-DF2 put the 7 from the gas 0.56 eV (77%) too low, the 5 splittings on the surface 0.29 eV (31%) too low and the 3 recombinations 0.28 eV (22%) too high. In rev-vdW-DF2, 29 differences between them of over 0.2 eV (0.87 on average) were 58% off, and 86% had the right sign. So rev-vdW-DF2 missed our pass mark (0.2 eV and 25%, with differences under 50% off and 85% right in sign). RPBE met it. Trends between faces are barely tested. No measured case had a halogen, a precursor or a large ligand, or was on Mo or a silicide.", "A random 162 steps were searched again on PET-MAD alone, about three times as hard and from another seed. In rev-vdW-DF2 its top was over 0.1 eV lower (about 14% of a typical barrier) in 24, and that much higher in 11. Only 10 of the lower ones were converged saddles that lead to the products, and those were at most 0.5 eV lower.", "As a test of the program alone, VASP made r²SCAN+rVV10 single points on the same structures for 1099 steps of smaller fragments without spin. Its barriers differed from our DFT code's by a mean 0.004 eV (0.6% of their mean size), and by at most 0.03."], "outcome": "The top is a saddle that was converged on DFT's forces, with a negative curvature along its mode. DFT relaxations from its two sides gave the structures before and after it. Those could stop at 0.05 eV/Å, so either may be a shelf and no true minimum.", "top_above_the_reactants_eV": {"rev-vdW-DF2": 1.49, "r²SCAN+rVV10": 1.54, "optB88-vdW": 1.53, "RPBE": 1.69, "range": "0.20 eV, 13% of their mean size (0.05 eV without RPBE)"}, "reaction_energy_eV": {"rev-vdW-DF2": -0.16, "r²SCAN+rVV10": -0.17, "optB88-vdW": -0.14, "RPBE": -0.28, "range": "0.14 eV, 75% of their mean size (0.03 eV without RPBE)", "signs": "agree"}, "rates": {"about": "By transition-state theory, at kT/h over the highest in free energy of the top and the two sides, with no tunnelling, diffusion or count of equivalent paths. Where two fragments meet, a constant is per site, and is to be multiplied by both coverages. The adsorbate's atoms vibrate harmonically on a rigid slab, with imaginary modes and those under 50 cm⁻¹ raised to that, which understates the entropy of what is loosely bound.", "°C": [200, 300, 400], "forward": {"rev-vdW-DF2_zero_point_change_to_the_top_eV": -0.18, "rev-vdW-DF2_prefactor_over_the_top_at_300_°C_per_s": "7.3e+12", "log10_rate_constant_per_s": {"rev-vdW-DF2": [-1.3, 1.3, 3.1], "r²SCAN+rVV10": [-1.8, 0.9, 2.7], "optB88-vdW": [-1.7, 0.9, 2.8], "RPBE": [-3.4, -0.5, 1.6], "range": [2.1, 1.8, 1.5], "range_without_RPBE": [0.5, 0.4, 0.4]}}, "backward": {"rev-vdW-DF2_zero_point_change_to_the_top_eV": -0.14, "rev-vdW-DF2_prefactor_over_the_top_at_300_°C_per_s": "1.1e+12", "log10_rate_constant_per_s": {"rev-vdW-DF2": [-4.1, -1.3, 0.7], "r²SCAN+rVV10": [-4.7, -1.8, 0.3], "optB88-vdW": [-4.3, -1.4, 0.6], "RPBE": [-7.5, -4.1, -1.7], "range": [3.4, 2.8, 2.4], "range_without_RPBE": [0.6, 0.5, 0.4]}}}, "in_rev-vdW-DF2": {"apart": {"CCHCHCCHO*": "C to 3 Rh; C to 1 Rh (×3); C to 2 Rh; O to 1 Rh", "O*": "O to 2 Rh", "CCHCHCCO*": "C to 3 Rh; C to 1 Rh (×2); C to 2 Rh (×2)", "OH*": "O to 2 Rh"}, "along_the_path": {"before": {"eV_against_the_top_on_the_structures_mesh": -1.04, "parting_C7–H8_Å": 1.11, "forming_H8–O10_Å": 2.89, "bonded": "C to 3 Rh; C to 1 Rh (×2); C to 2 Rh; O to 1 Rh; O to 2 Rh"}, "top": {"eV_against_the_top_on_the_structures_mesh": 0.0, "parting_C7–H8_Å": 1.47, "forming_H8–O10_Å": 1.16, "bonded": "C to 3 Rh; C to 1 Rh (×2); C to 2 Rh; O to 1 Rh; O to 2 Rh"}, "after": {"eV_against_the_top_on_the_structures_mesh": -1.54, "parting_C7–H8_Å": 2.48, "forming_H8–O10_Å": 0.99, "bonded": "C to 3 Rh; C to 1 Rh (×2); C to 2 Rh (×2); O to 2 Rh"}}, "at_the_top": {"bonds_to_the_slab_Å": {"C1–Rh(s)": [1.98, 2.01, 2.01], "C2–Rh(s)": [2.18], "C4–Rh(s)": [2.24], "C6–Rh(s)": [2.12, 2.17], "O9–Rh(s)": [2.11], "O10–Rh(s)": [2.0, 2.02]}, "own_bonds_Å": {"C1–C2": 1.44, "C2–C4": 1.45, "C4–C6": 1.49, "C6–C7": 1.45, "C7–O9": 1.25, "H8–O10": 1.16}, "bader_charge_e": -1.37, "bader_charges_e": {"C1": -0.32, "C2": -0.07, "C4": -0.08, "C6": -0.2, "C7": 0.66, "O9": -1.05, "O10": -0.87}, "work_function_eV": {"clean": 5.15, "with_it": 5.04}, "d_band_centre_of_the_bonded_atoms_when_clean_eV": -1.78, "largest_move_of_a_slab_atom_Å": 0.18, "wavenumbers_cm-1": "1171i 136 175 246 252 290 314 341 362 375 418 431 448 477 490 610 689 767 866 905 999 1096 1127 1146 1289 1308 1329 1467 2999 3013", "structure_Å": "C1 0.00 0.00 0.07; C2 -0.90 -0.17 1.18; H3 -0.59 -0.76 2.06; C4 -2.05 0.69 1.32; H5 -2.57 0.61 2.29; C6 -2.25 2.00 0.65; C7 -3.23 2.86 1.29; H8 -4.50 2.21 1.67; O9 -3.34 4.10 1.29; O10 -5.47 1.62 1.49; Rh(s) -1.16 0.49 -1.50; Rh(s) 0.91 -1.22 -1.24; Rh(s) 1.27 1.36 -0.62; Rh(s) -2.55 -1.12 0.11; Rh(s) -3.27 2.18 -1.27; Rh(s) -0.87 3.04 -0.59; Rh(s) -2.94 4.79 -0.66; Rh(s) -4.76 0.39 0.06; Rh(s) -6.75 2.21 0.08"}}, "run_times": ["a search for a fragment's poses with the learned potential PET-MAD (81 atoms): 558 s on 16 vCPUs (Intel Xeon).", "a search for a step's saddles with the learned potential PET-MAD (82 atoms): 1,804 s on 16 vCPUs (AMD EPYC).", "rev-vdW-DF2 search for a saddle and its ends in our DFT code, with the learned potential PET-MAD choosing the steps (82 atoms): 684 s on 16 vCPUs (AMD EPYC).", "rev-vdW-DF2 relaxation of a slab in our DFT code (72 atoms): 34 s on 16 vCPUs (AMD EPYC).", "rev-vdW-DF2 single point on a slab in our DFT code, with a search for lower electronic states, 3 runs (72 to 82 atoms): 25 to 775 s each on 16 vCPUs (AMD EPYC, Intel Xeon).", "r²SCAN+rVV10 single point on a slab in our DFT code, with a search for lower electronic states, 2 runs (72 to 82 atoms): 122 to 654 s each on 16 vCPUs (AMD EPYC, Intel Xeon).", "optB88-vdW single point on a slab in our DFT code, with a search for lower electronic states, 2 runs (72 to 82 atoms): 38 to 183 s each on 16 vCPUs (AMD EPYC, Intel Xeon).", "RPBE single point on a slab in our DFT code, with a search for lower electronic states, 2 runs (72 to 82 atoms): 29 to 46 s each on 16 vCPUs (AMD EPYC).", "searches for saddles and their ends with a learned potential, and not DFT (82 atoms): 24 s on one shared H100.", "rev-vdW-DF2 force constants of an adsorbate by finite differences in our DFT code, 2 runs (82 atoms): 721 to 1,607 s each on 16 vCPUs (Intel Xeon)."]}